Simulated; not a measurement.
{"formula": "Y2Ni4PdGa3", "space_group": "P-4m2", "property": "plasma frequency and Fermi velocity", "method": {"name": "r²SCAN", "program": "The DFT code and BoltzTraP2 26.3.1", "known_error": "In our tests on 28 metals, its plasma frequencies missed the measured ones by 13% in the median and were mostly too high, most of all in the magnets Fe and FeSn, at 1.7 and 2.6 times the measured."}, "notes": ["BoltzTraP2 interpolated the bands from 315 irreducible k-points. The sums over the Fermi surface are at 300 K, without spin–orbit coupling. The plasma frequency is Drude's, unscreened. All electrons are taken to have one mean free path λ, which isn't calculated. Correlations that make electrons heavier are left out."], "structure": {"cell": {"a": 3.852, "c": 10.737}, "sites": [["Y", "2g", 0, 0.5, 0.2558], ["Ni", "1a", 0, 0, 0], ["Ni", "1b", 0.5, 0.5, 0], ["Ni", "2g", 0, 0.5, 0.6502], ["Pd", "1c", 0.5, 0.5, 0.5], ["Ga", "1d", 0, 0, 0.5], ["Ga", "2g", 0, 0.5, 0.8706]], "relaxed_in": "r²SCAN", "starting_structure": "a calculated one from the Alexandria database"}, "values": {"plasma_frequency_eV": 4.04, "rms_fermi_velocity_1e5_m_per_s": 4.7, "resistivity_times_mean_free_path_1e-16_ohm_m2": 15.0, "lowest_plasma_frequency_eV": 3.1, "highest_plasma_frequency_eV": 4.44, "resistivity_times_mean_free_path_along_best_axis_1e-16_ohm_m2": 12.5, "resistivity_times_mean_free_path_along_worst_axis_1e-16_ohm_m2": 24.4}, "ground_state": {"method": "r²SCAN", "program": "dft", "energy_above_hull_meV_per_atom": 79, "magnetic_order": "none"}, "notes_on_the_results": {"notes": ["The plasma frequency is 4.44 eV in the ab plane and 3.10 along c, with a root mean square of 4.04. On their own k-mesh, these sums have 0.45 states per eV and atom at the Fermi level.", "The resistivity times λ is 12.5 × 10⁻¹⁶ Ω m² in the ab plane and 24.4 along c, with a harmonic mean of 15.0."]}, "run_times": {"this_property": ["r²SCAN single point with band energies (10 atoms, 294 k-points, bands at 56 k-points): 46 s on 4 vCPUs (Intel Xeon).", "r²SCAN single point with band energies, 4 runs (10 atoms, 294 k-points): from 13 s (bands at 315 k-points) to 68 s (bands at 320 k-points) on 16 vCPUs, summing to 2.8 min.", "BoltzTraP2, band interpolation and Boltzmann transport, 3 runs (10 atoms, 10 bands): from 4 s (56 irreducible k-points) to 6 s (315 irreducible k-points) on 4 vCPUs (AMD EPYC), summing to 15 s.", "Together these used 49 vCPU-minutes."]}}